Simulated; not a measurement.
{"formula": "SmLuS3", "space_group": "Cmcm", "property": "relaxed structure and formation energy", "method": {"name": "r²SCAN", "program": "our DFT code", "known_error": "On compounds of trivalent lanthanides with 4f in the core in our tests, it missed measured volumes by 1.5% and five formation enthalpies by 0.1 eV per atom on average. Its competing phases and elements may have used any of our builds. Put on one zero, their energies agreed within 0.13 meV per atom in nine of ten, but about one magnetic run in fifty ended in another state."}, "notes": ["A learned potential took the relaxation's first steps, and DFT finished it. No distortion of lower symmetry was looked for, except any that an order of spins or orbitals brings, so the crystal may be unstable against one.", "The hull is built from a list of measured and predicted phases of these elements, in the same method. Most of those were relaxed by a learned potential and then loosely by DFT, which in a few left the potential's cell as it was.", "A label such as S1 counts that element's sites, in the structure's order.", "Sm is calculated as trivalent, with its 4f electrons held in the core, so their moment and levels are left out. Its PAW file is pslibrary's, regenerated with an added f projector that was set by agreement with VASP.", "Holding 4f in the core leaves false steps in formation energy from one lanthanide to the next. The energy above the hull mostly cancels these steps. A frozen 4f shell overstates the lanthanides' contraction. In our r²SCAN tests against measured cells, insulators' volumes were typically 2% too large with Pr or Nd and 1 to 2% too small with Dy to Tm, against 0.5% too large with Y, La or Lu. Sm's empty 4f level may really lie below the conduction band, and narrow the gap."], "caution": "Some of these results are doubtful; see the notes after them.", "structure": {"cell": {"a": 3.828, "b": 12.49, "c": 9.435}, "sites": [["Sm", "4c", 0, 0.2524, 0.25], ["Lu", "4a", 0, 0, 0], ["S", "4c", 0, 0.911, 0.25], ["S", "8f", 0, 0.3575, 0.5649]], "relaxed_in": "r²SCAN", "before_relaxation": {"source": "a guess, made by putting other elements into another crystal's structure, and relaxing or resizing it with learned potentials", "space_group": "Cmcm", "cell": {"a": 3.835, "b": 12.505, "c": 9.465}, "sites": [["Sm", "4c", 0, 0.2526, 0.25], ["Lu", "4a", 0, 0, 0], ["S", "4c", 0, 0.9112, 0.25], ["S", "8f", 0, 0.3574, 0.565]]}}, "values": {"formation_energy_eV_per_atom": -2.377, "energy_above_hull_meV_per_atom": 0, "band_gap_eV": 1.02, "gap_is_direct": false, "least_direct_gap_eV": 1.45, "density_g_per_cm3": 6.21, "volume_Å3_per_atom": 22.56, "magnetic_order_without_4f_moments": "none", "dimensions_of_bonding": 3, "is_polar": false, "nearest_neighbours_Å": {"Lu–S": 2.61, "Sm–S": 2.75}, "neighbours": {"Sm": "8 S (2 at 2.75, 4 at 2.93 and 2 at 3.25 Å)", "Lu": "6 S (2 at 2.61 and 4 at 2.68 Å) [LuS₆ octahedron, angles 86 to 94°]", "S1": "2 Lu at 2.61 Å and 2 Sm at 2.75 Å", "S2": "2 Lu at 2.68 Å and 3 Sm (2 at 2.93 and 1 at 3.25 Å)"}, "shortest_distances_of_other_pairs_Å": {"Sm–Sm": 3.83, "Lu–Lu": 3.83, "Sm–Lu": 3.94}, "lowest_mixture_of_other_formulas": [{"formula": "SmLu3S6", "space_group": "P2_1/m", "share_of_atoms": 0.667, "formation_energy_eV_per_atom": -2.353, "structure_is_by_analogy": true}, {"formula": "Sm2S3", "space_group": "Pnma", "share_of_atoms": 0.333, "formation_energy_eV_per_atom": -2.403, "structure_is_from": "the Materials Project"}], "energy_above_that_mixture_meV_per_atom": -7}, "notes_on_the_results": {"notes": ["Through its 8 S, Sm shares faces with 2 Sm, edges with 4 Sm and 6 Lu, and corners with 4 Lu. Through its 6 S, Lu shares edges with 6 Sm and 2 Lu, and corners with 4 Sm and 2 Lu (Lu–S–Lu 130°).", "The formation energy is relative to rhombohedral Sm, hcp Lu (ferromagnetic in r²SCAN, unlike the real metal; the moments lower that metal by about 25 meV per Lu atom) and orthorhombic S₈.", "Learned potentials relaxed some other structures of this formula and put them higher, and DFT didn't calculate them, so one may still be lower. The nearest is in space group Pnma, and is estimated to lie about 15 meV per atom higher.", "The relaxed crystal is itself among the listed phases, one built by analogy with a form of NdLuS₃.", "No moments survive from a start with parallel spins.", "The band gap is indirect, from Γ to the zone-boundary point k = (0, 1, 0). The least direct gap lies at a point near k = (0, 0.76, 0). Here k is in the reciprocal axes of the conventional cell.", "At its size, the gap in r²SCAN is typically 20 to 40% too narrow, by our tests, and can be under half the real one."]}, "run_times": {"relaxation_and_ground_state": ["The learned potential PET-OMat, first guess at the structure, which DFT may not use (10 atoms): 9 s on 4 vCPUs (AMD EPYC).", "Our DFT code, r²SCAN single point, 2 runs (10 atoms): 23 s (160 k-points) and 25 s (40 k-points, spin-polarised) on 4 vCPUs (Intel Xeon).", "Our DFT code, r²SCAN relaxation (10 atoms, 96 k-points, 6 steps): 22 s on 4 vCPUs (Intel Xeon).", "Our DFT code, r²SCAN single point with band energies, 3 runs (10 atoms, 48 k-points): from 15 s (bands at 82 k-points) to 15 s (bands at 14 k-points) on 4 vCPUs (Intel Xeon), summing to 45 s.", "Together these used 8.3 vCPU-minutes."]}}